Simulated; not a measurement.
{"formula": "ScPt2In2", "space_group": "Pmmn", "property": "optical response and colour of a metal", "method": {"name": "r²SCAN", "program": "dft", "known_error": "In our tests on 21 metals, its reflectance near 633 nm missed the measured one by 4 percentage points in the median, but by 19 to 28 in copper, TiN and AuAl₂, and in an earlier test by 38 in VN."}, "notes": ["The spectrum is that of independent particles, without local fields or spin–orbit coupling. The free electrons' damping isn't calculated, but taken as 0.1 eV. The transitions between bands are smeared by 0.1 eV, and their lifetimes, which would smooth peaks and dips, are left out.", "A reflectance is a flat surface's at normal incidence, and the colour is that of its mirror reflection in daylight. They and ε are means over polarisations. The film is free-standing and has that mean ε, and the sunlight is AM1.5G. The sphere is far smaller than the wavelength, and a value for a range is a mean over photon energy. The dip is the lowest clear local minimum from 390 to 750 nm, and its place is only rough.", "The lowest plasmon is taken as the first energy at which ε₁ rises through zero with an ε₂ under 2, or under 5 if that zero is sharp. The strongest peak of energy loss can lie far higher. Over 8 eV ε₁ often grazes zero, so the plasmon can be many eV wide, and another zero could have counted. Its energy hasn't been tested against measurement."], "values": {"unscreened_plasma_energy_of_free_electrons_eV": 4.95, "least_unscreened_plasma_energy_over_polarisations_eV": 3.34, "polarisation_of_plasmon_and_onset": "along a", "lowest_plasmon_eV": 12.42, "interband_onset_eV": null, "reflectance_percent": {"450 nm": 45, "550 nm": 52, "633 nm": 51, "650 nm": 51}, "permittivity_at_633_nm": {"ε1": -0.69, "ε2": 18}, "dip_in_reflectance": {"wavelength_nm": 400, "reflectance_percent": 40}, "interband_ε2": {"0.5 eV": 75, "0.75 eV": 39, "1 eV": 21, "1.25 eV": 16, "1.5 eV": 17, "2 eV": 18, "3 eV": 9.6, "5 eV": 7.3}, "plasmonic_quality_−ε1/ε2_at_633_nm": 0.04, "colour_CIELAB": {"L*": 77, "a*": -4, "b*": 7, "C*": 8}, "sunlight_absorbed_by_an_opaque_piece_percent": 39, "daylight_through_a_10_nm_film_percent": 27, "width_of_hyperbolic_range_eV": 0.0, "absorption_of_a_small_sphere_in_water_um2_per_um3": {"400 to 700 nm": 20, "700 to 1350 nm": 6.3}, "mean_interband_ε2_from_800_to_2500_nm": 29}, "structure": {"origin_choice": 2, "cell": {"a": 4.532, "b": 4.554, "c": 9.768}, "sites": [["Sc", "2a", 0.25, 0.25, 0.171], ["Pt", "2b", 0.25, 0.75, 0.3333], ["Pt", "2b", 0.25, 0.75, 0.9888], ["In", "2a", 0.25, 0.25, 0.4997], ["In", "2a", 0.25, 0.25, 0.8243]], "relaxed_in": "r²SCAN", "starting_structure": "a calculated one from the Alexandria database"}, "ground_state": {"method": "r²SCAN", "program": "dft", "energy_above_hull_meV_per_atom": 10, "magnetic_order": "none"}, "notes_on_the_results": {"notes": ["The free electrons' plasma energy is 4.95 eV (5.7 along a, 5.5 along b and 3.3 along c). The plasmon is given for light polarised along a, where the crystal conducts best. That polarisation's ε₁ first rises through zero at 2.00 eV, but with an ε₂ of 10 that is too damped to count as a plasmon. The lowest zero that is sharp, or has little loss, is the plasmon at 12.42 eV.", "Up to 8 eV, the mean ε₂ of the transitions between bands has a local peak of 13 at 3.5 eV. For light polarised along a, the ε₂ of the transitions between bands is already over 1 at 0.3 eV, the lowest energy that is looked at, so no onset is given. A clear window, in which it stays under 1 just above the plasmon, is looked for only where the plasmon lies under 5 eV.", "At 633 nm, by axis, ε is −0.31 + 9.6i along a, −2.3 + 11i along b and 0.55 + 33i along c. Depending on the polarisation, it reflects 42% along a, 49% along b and 61% along c, a contrast of 19 points.", "The absorption of a small sphere of it in water has no strong, clear peak between 0.5 and 5 eV, but rises to 69 μm² per μm³ by 5 eV. The sphere's plasmon needs ε₁ near −3.5 and a small ε₂.", "From 2.30 eV to 3.59 eV, ε₁ is negative for one polarisation and positive for another, and that is the widest of several such stretches. But to count as hyperbolic it has to be larger in size than ε₂ in both, and no such range is 0.05 eV wide. Within that stretch it comes nearest at 2.90 eV, where ε is 2.2 + 10i along a, 0.80 + 9.6i along b and −2.1 + 9.3i along c."]}, "run_times": {"this_property": ["r²SCAN single point with independent-particle optics (10 atoms, 294 k-points, 147-point k-mesh for the optics, 165 bands, k·p interpolation between the k-points): 1.9 min on 4 vCPUs (AMD EPYC)."]}}